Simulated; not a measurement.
{"formula": "BaAu6Sn4", "space_group": "P-6", "property": "Mössbauer parameters", "of": {"nucleus": "197Au"}, "method": {"name": "r²SCAN", "program": "dft", "known_error": "Those of linear gold(I) were 11 to 38% too small, and those of square-planar gold(III) up to 1.9 mm/s off, most of all where the measured one is near zero."}, "notes": ["Spin–orbit coupling is left out, which can move the gradients at and beside Au and Sn. In our tests it moved some heavy elements' by next to nothing, and Bi's in Bi₂Se₃ by over half.", "Where the asymmetry is near 1, the signs and Vzz's axis say little.", "The line was fitted to shifts from −1.47 to +2.45 mm/s, so one outside that range may be further off."], "caution": "Some of these results are doubtful; see the notes after them.", "structure": {"cell": {"a": 8.052, "c": 4.711}, "sites": [["Ba", "1a", 0, 0, 0], ["Au", "3j", 0.5316, 0.0898, 0], ["Au", "3k", 0.0671, 0.3552, 0.5], ["Sn", "1c", "1/3", "2/3", 0], ["Sn", "3k", 0.3753, 0.3113, 0.5]], "relaxed_in": "r²SCAN", "starting_structure": "a calculated one from the Alexandria database"}, "values": {"sites": {"Au1": {"isomer_shift_mm_per_s": null, "quadrupole_splitting_mm_per_s": 1.01, "Vzz_1e21_V_per_m2": 8.6, "asymmetry": 0.81, "Vzz_axis": "at right angles to c"}, "Au2": {"isomer_shift_mm_per_s": null, "quadrupole_splitting_mm_per_s": -1.82, "Vzz_1e21_V_per_m2": -16.8, "asymmetry": 0.39, "Vzz_axis": "at right angles to c (towards a neighbouring Sn)"}}}, "ground_state": {"method": "r²SCAN", "program": "dft", "energy_above_hull_meV_per_atom": 41, "magnetic_order": "none"}, "notes_on_the_results": {"notes": ["The parameters are for atoms at rest. Velocities are for the γ ray of 77.3 keV. The splitting has the sign of eQVzz, for the ground level's tabulated quadrupole moment Q of +547 mb (Stone, IAEA, INDC(NDS)-0833, 2021). A site's number counts its element's sites in the structure's order.", "At Au1 the isomer shift comes out as +2.24 mm/s.", "At Au1, a coarser mesh of k-points changes the quadrupole splitting by 0.14 mm/s.", "At Au2 the isomer shift comes out as +3.72 mm/s.", "By Löwdin's projections in the DFT code, Au1's d orbitals hold 9.68 electrons, and dxy + dx²−y² − (dxz + dyz)/2 − dz² is −0.03, with z along the axis of Vzz; Au2's d orbitals hold 9.66 electrons, and dxy + dx²−y² − (dxz + dyz)/2 − dz² is +0.07, with z along the axis of Vzz. These counts move charge from anions to cations, so they compare only between sites with like neighbours, and to about 0.03 electron. A positive imbalance makes Vzz more positive, but uneven p orbitals, which aren't counted, often outweigh it.", "The isomer shift is against a source in Pt, from the density at the nucleus by a straight line that is fitted to the measured shifts of 12 sites. It misses those by nearly a fifth of their range, so the shift isn't given as a value."]}, "run_times": {"this_property": ["r²SCAN single point with electric field gradients (11 atoms, 896 k-points): 2.5 min on 4 vCPUs (Intel Xeon).", "r²SCAN single point with electric field gradients on a coarser k-mesh as a check (11 atoms, 396 k-points): 68 s on 4 vCPUs (Intel Xeon).", "r²SCAN single point (11 atoms, 490 k-points): 68 s on 4 vCPUs (AMD EPYC).", "Together these used 19 vCPU-minutes."]}}